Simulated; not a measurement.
{"series": "The resistance of grain boundaries in Ir (fcc): symmetric tilt about [1-10]", "what_changes": "the tilt angle, which is 0° on (001). A member keeps its usual name, which may be another description of the same boundary.", "about": "These values are gathered from the members' own records, and the series may have further members that aren't given here. A pair of members is compared in the methods that have both. The methods disagree on it if two put it in opposite orders, each by more than any stated margin, and it's otherwise too close to tell if one is within that margin. Signs are counted likewise. A percentage is null where the mean size is within the margin. Agreement between methods doesn't show that they're right.", "quantities": [{"quantity": "the specific resistance at 300 K, in fΩ m²", "methods_and_checks": ["Landauer transmission from plane-wave DFT, in r²SCAN, PBEsol, LAK (the meta-GGA of Lebeda, Aschebrock and Kümmel) and PBEsol+SOC (with spin–orbit coupling), across one flat, ordered boundary that r²SCAN relaxed from potentials' proposals. The resistance leaves out the perfect crystals' ballistic one. This method missed its lab check. As a share of what measured polycrystals show for each boundary crossed, which is itself uncertain by up to twofold, the median resistance of clean coincidence boundaries was about 90% in Al, 20% in Cu and 20% in Ni. Against less certain measurements it was about 50% in Au and 80% in Mo. Aluminium's coherent twin resisted 9 times as much as in its one measurement, in each of two programs. Earlier studies by this method missed too, as real boundaries in bulk metals resisted more than the calculated ones."], "members": [{"member": "Σ83 (119)[1-10] symmetric tilt boundary, at 17.9°", "note": "In PBEsol+SOC: the program didn't reach its target for the k-points.", "r²SCAN": 0.576, "PBEsol": 0.567, "LAK": 0.603, "PBEsol+SOC": 0.614}, {"member": "Σ51 (117)[1-10] symmetric tilt boundary, at 22.8°", "r²SCAN": 0.604, "PBEsol": 0.591, "LAK": 0.635, "PBEsol+SOC": 0.638}, {"member": "Σ19 (116)[1-10] symmetric tilt boundary, at 26.5°", "note": "Its disturbed atoms lie in separate layers, or spread over more than 9 Å, so it may include a fault beside the named boundary, and its values are those of the whole. The bicrystal in which it was searched was distorted even in its grains' middles, so thicker grains may have another form.", "r²SCAN": 0.647, "PBEsol": 0.637, "LAK": 0.672, "PBEsol+SOC": 0.685}, {"member": "Σ27 (115)[1-10] symmetric tilt boundary, at 31.6°", "r²SCAN": 0.602, "PBEsol": 0.596, "LAK": 0.628, "PBEsol+SOC": 0.636}, {"member": "Σ9 (114)[1-10] symmetric tilt boundary, at 38.9°", "note": "Few or none of the search's random starts led straight to this form, so a lower one may well exist.", "r²SCAN": 0.553, "PBEsol": 0.547, "LAK": 0.573, "PBEsol+SOC": 0.584}, {"member": "Σ57 (227)[1-10] symmetric tilt boundary, at 44.0°", "note": "Its disturbed atoms lie in separate layers, or spread over more than 9 Å, so it may include a fault beside the named boundary, and its values are those of the whole.", "r²SCAN": 0.433, "PBEsol": 0.429, "LAK": 0.449, "PBEsol+SOC": 0.487}, {"member": "Σ11 (113)[1-10] symmetric tilt boundary, at 50.5°", "r²SCAN": 0.286, "PBEsol": 0.281, "LAK": 0.3, "PBEsol+SOC": 0.331}, {"member": "Σ33 (225)[1-10] symmetric tilt boundary, at 59.0°", "note": "In the transmission's longer slab r²SCAN leaves a force of 0.12 eV/Å on a relaxed atom.", "r²SCAN": 0.592, "PBEsol": 0.578, "LAK": 0.624, "PBEsol+SOC": 0.624}, {"member": "Σ67 (337)[1-10] symmetric tilt boundary, at 62.4°", "note": "In the transmission's longer slab r²SCAN leaves a force of 0.11 eV/Å on a relaxed atom.", "r²SCAN": 0.603, "PBEsol": 0.59, "LAK": 0.634, "PBEsol+SOC": 0.626}, {"member": "Σ3 (112)[1-10] symmetric tilt boundary, at 70.5°", "r²SCAN": 0.578, "PBEsol": 0.567, "LAK": 0.607, "PBEsol+SOC": 0.606}, {"member": "Σ43 (335)[1-10] symmetric tilt boundary, at 80.6°", "r²SCAN": 0.598, "PBEsol": 0.591, "LAK": 0.625, "PBEsol+SOC": 0.641}, {"member": "Σ17 (223)[1-10] symmetric tilt boundary, at 86.6°", "note": "In the transmission's longer slab r²SCAN leaves a force of 0.12 eV/Å on a relaxed atom.", "r²SCAN": 0.535, "PBEsol": 0.519, "LAK": 0.563, "PBEsol+SOC": 0.557}, {"member": "Σ99 (557)[1-10] symmetric tilt boundary, at 90.6°", "note": "Few or none of the search's random starts led straight to this form, so a lower one may well exist. In PBEsol+SOC: the program didn't reach its target for the k-points.", "r²SCAN": 0.568, "PBEsol": 0.551, "LAK": 0.596, "PBEsol+SOC": 0.594}, {"member": "Σ17 (334)[1-10] symmetric tilt boundary, at 93.4°", "note": "In the transmission's longer slab r²SCAN leaves a force of 0.11 eV/Å on a relaxed atom.", "r²SCAN": 0.436, "PBEsol": 0.424, "LAK": 0.457, "PBEsol+SOC": 0.479}, {"member": "Σ57 (445)[1-10] symmetric tilt boundary, at 97.0°", "r²SCAN": 0.397, "PBEsol": 0.388, "LAK": 0.415, "PBEsol+SOC": 0.435}, {"member": "Σ3 (111)[1-10] symmetric tilt boundary, at 109.5°", "r²SCAN": 0.0969, "PBEsol": 0.0956, "LAK": 0.0989, "PBEsol+SOC": 0.139}, {"member": "Σ41 (443)[1-10] symmetric tilt boundary, at 124.1°", "note": "Few or none of the search's random starts led straight to this form, so a lower one may well exist.", "r²SCAN": 0.51, "PBEsol": 0.505, "LAK": 0.528, "PBEsol+SOC": 0.56}, {"member": "Σ11 (332)[1-10] symmetric tilt boundary, at 129.5°", "r²SCAN": 0.492, "PBEsol": 0.478, "LAK": 0.516, "PBEsol+SOC": 0.524}, {"member": "Σ59 (553)[1-10] symmetric tilt boundary, at 134.0°", "r²SCAN": 0.557, "PBEsol": 0.545, "LAK": 0.586, "PBEsol+SOC": 0.592}, {"member": "Σ9 (221)[1-10] symmetric tilt boundary, at 141.1°", "r²SCAN": 0.636, "PBEsol": 0.612, "LAK": 0.676, "PBEsol+SOC": 0.673}, {"member": "Σ27 (552)[1-10] symmetric tilt boundary, at 148.4°", "r²SCAN": 0.645, "PBEsol": 0.622, "LAK": 0.686, "PBEsol+SOC": 0.689}, {"member": "Σ19 (331)[1-10] symmetric tilt boundary, at 153.5°", "r²SCAN": 0.656, "PBEsol": 0.639, "LAK": 0.697, "PBEsol+SOC": 0.687}, {"member": "Σ33 (441)[1-10] symmetric tilt boundary, at 159.9°", "note": "Its disturbed atoms lie in separate layers, or spread over more than 9 Å, so it may include a fault beside the named boundary, and its values are those of the whole.", "r²SCAN": 0.647, "PBEsol": 0.634, "LAK": 0.676, "PBEsol+SOC": 0.689}, {"member": "Σ51 (551)[1-10] symmetric tilt boundary, at 163.9°", "r²SCAN": 0.59, "PBEsol": 0.575, "LAK": 0.621, "PBEsol+SOC": 0.635}, {"member": "Σ99 (771)[1-10] symmetric tilt boundary, at 168.5°", "note": "In PBEsol+SOC: the program didn't reach its target for the k-points.", "r²SCAN": 0.422, "PBEsol": 0.412, "LAK": 0.444, "PBEsol+SOC": 0.454}], "agreement": {"margin": 0.02, "all methods": {"on_each_member's_sign": {"agree": 25, "disagree": 0}, "on_each_pair's_order": {"agree": 250, "disagree": 0, "too_close_to_tell": 50}}, "PBEsol against r²SCAN": {"on_each_member's_sign": {"agree": 25, "disagree": 0}, "on_each_pair's_order": {"agree": 254, "disagree": 0, "too_close_to_tell": 46}, "mean_difference": -0.0115, "mean_absolute_difference_as_percent_of_the_mean_size": 2.2, "mean_absolute_difference_in_changes_between_members_as_percent_of_their_mean_size": 4.9}, "LAK against r²SCAN": {"on_each_member's_sign": {"agree": 25, "disagree": 0}, "on_each_pair's_order": {"agree": 258, "disagree": 0, "too_close_to_tell": 42}, "mean_difference": 0.026, "mean_absolute_difference_as_percent_of_the_mean_size": 4.9, "mean_absolute_difference_in_changes_between_members_as_percent_of_their_mean_size": 7.4}, "PBEsol+SOC against r²SCAN": {"on_each_member's_sign": {"agree": 25, "disagree": 0}, "on_each_pair's_order": {"agree": 253, "disagree": 0, "too_close_to_tell": 47}, "mean_difference": 0.0368, "mean_absolute_difference_as_percent_of_the_mean_size": 6.9, "mean_absolute_difference_in_changes_between_members_as_percent_of_their_mean_size": 7.1}}}]}